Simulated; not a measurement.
{"formula": "Pt4Zn3Al", "space_group": "I4/mmm", "property": "surface energy and work function", "of": {"face": "(1 0 1)", "terminations": ["half a plane of Zn, with Pt at 0.49 Å, Zn at 0.96 Å, Pt at 1.43 Å and Zn at 1.92 Å beneath it as cut", "half a plane of Zn, with Pt at 0.50 Å and Al at 0.97 Å beneath it as cut"]}, "method": {"name": "r²SCAN on a slab", "program": "dft", "known_error": "In our r²SCAN tests, work functions were 0.2 eV too low on average and up to 0.7 (37 faces of 16 crystals), and five elements' mean surface energies within 21% of measurement; compounds' are untested."}, "notes": ["The surface stress is rough: in our test on one face of a metal, it went from 0.8 to 1.9 N/m with the mesh and the thickness.", "The cut leaves half of one plane on each side, and a face that ends in a whole plane can have very different values.", "The slab's two sides differ, so its energy and stress are their means, and any pair of numbers is in the order of the terminations.", "The slab is bare and stoichiometric. A learned potential (PET-OMat) chose its cut and starting positions, from which r²SCAN relaxed it, with its middle held. A reconstruction may have been missed, and no other thickness was tried.", "The values leave out spin–orbit coupling."], "structure": {"cell": {"a": 4.025, "c": 14.002}, "sites": [["Pt", "8g", 0, 0.5, 0.1222], ["Zn", "2a", 0, 0, 0], ["Zn", "4e", 0, 0, 0.2484], ["Al", "2b", 0, 0, 0.5]], "relaxed_in": "r²SCAN", "starting_structure": "a calculated one from the Alexandria database", "slab": {"atoms": 48, "thickness_A": 11.6, "surface_cell": {"a": 7.56, "b": 8.05, "gamma": 74.6}}}, "values": {"mean_surface_energy_J_per_m2": 1.81, "work_function_eV": [4.62, 4.71], "mean_tensile_surface_stress_averaged_over_directions_N_per_m": 2.9, "outer_atoms_move_out_from_slab_middle_A": [{"Zn": -0.2}, {"Zn": -0.2}]}, "ground_state": {"method": "r²SCAN", "program": "dft", "energy_above_hull_meV_per_atom": 2, "magnetic_order": "none"}, "notes_on_the_results": {"notes": ["The cut breaks 27.3 Pt–Zn (2.64 to 2.71 Å), 13.6 Pt–Pt (2.85 Å), 6.8 Pt–Al (2.64 Å), 6.8 Zn–Al (2.85 Å) and 6.8 Zn–Zn (2.85 Å) bonds per nm², for the two new faces together.", "Another cut of this face gives 1.85 J/m², as the mean of its two sides.", "Another cut of this face gives 1.84 J/m², as the mean of its two sides.", "Another cut of this face gives 1.86 J/m²."]}, "run_times": {"this_property": ["The learned potential PET-OMat, first guess at the structure, which DFT may not use (8 atoms): 7 s on 4 vCPUs (Intel Xeon).", "The learned potential PET-OMat, screening and relaxations of candidate slabs, 3 runs (at most 112 atoms): from 27 s (1 face) to 3.1 min (14 faces) on 16 vCPUs, summing to 4.1 min.", "r²SCAN relaxation in a fixed cell (40 atoms, 28 k-points, cell with vacuum, 5 steps): 5 s on one H100 GPU.", "r²SCAN relaxation in a fixed cell, 5 runs (cell with vacuum): from 34 s (24 atoms, 45 k-points, 5 steps) to 4.6 min (48 atoms, 25 k-points, 6 steps) on 16 vCPUs, summing to 8.0 min.", "r²SCAN single point, 7 runs: from 56 s (24 atoms, 112 k-points, cell with vacuum) to 3.6 min (48 atoms, 56 k-points, cell with vacuum) on 16 vCPUs, summing to 14 min.", "r²SCAN single point, 3 runs: from 1.8 min (8 atoms, 1,800 k-points) to 2.8 min (16 atoms, 10×10×10 k-mesh) on 4 vCPUs (Intel Xeon), summing to 6.9 min.", "Together these used 7.4 vCPU-hours and 5 s of an H100.", "These runs were for 6 cuts of its faces together."]}}